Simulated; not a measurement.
{"formula": "Mn3Al9Si", "space_group": "P6_3/mmc", "property": "shifts of the vibrations at Γ with pressure", "method": {"name": "harmonic modes at Γ, from force constants by displacements in r²SCAN, in cells with 2% less and more volume, with the shape and atoms relaxed, in the same magnetic order", "program": "The DFT code, with our own scripts for the modes and their slopes", "known_error": "In our only test on a metal, Sb, the slope was nearly twice the measured one, while in 14 insulators without moments, half of 62 measured slopes, all under 10 cm⁻¹ per GPa, were met within 0.4."}, "notes": ["A Grüneisen parameter is −d ln ν/d ln V, and a slope is that times the frequency over the bulk modulus, both at zero pressure and 0 K.", "In our tests, two codes' Grüneisen parameters differed by up to 0.15 for lines above 170 cm⁻¹, and mostly by up to 0.4 for those from 90 to 150, and none under 90 was compared. For a line near 90 cm⁻¹ that pressure softens fast, they were −5.9 and −4.4.", "The k-points can move a metal's low modes far: in our tests a denser mesh raised one by half in one metal, and made a large imaginary one real in another.", "The remaining notes are on the crystal's structure and ground state.", "r²SCAN can give a metal moments that are too large, or that the real one lacks, and can choose the wrong order."], "caution": "Some of these results are doubtful; see the notes after them.", "values": {"highest_mode_slope_cm-1_per_GPa": 5.6, "highest_mode_gruneisen_parameter": 1.56, "least_gruneisen_parameter_of_modes_from_50_cm-1": 0.91, "modes": [{"frequency_cm-1": 152, "symmetry": "E2g", "allowed_in": "Raman", "gruneisen_parameter": 1.4, "slope_cm-1_per_GPa": 1.9, "kinetic_energy_and_motion": "Mn 55%, Al 45%"}, {"frequency_cm-1": 164, "symmetry": "E1g", "allowed_in": "Raman", "gruneisen_parameter": 1.5, "slope_cm-1_per_GPa": 2.2, "kinetic_energy_and_motion": "Al 100%"}, {"frequency_cm-1": 165, "symmetry": "E2u", "allowed_in": "neither Raman nor infrared", "gruneisen_parameter": 1.8, "slope_cm-1_per_GPa": 2.5, "kinetic_energy_and_motion": "Al 89%"}, {"frequency_cm-1": 187, "symmetry": "E2u", "allowed_in": "neither Raman nor infrared", "gruneisen_parameter": 1.7, "slope_cm-1_per_GPa": 2.7, "kinetic_energy_and_motion": "Al 86%"}, {"frequency_cm-1": 187, "symmetry": "A2u", "allowed_in": "infrared", "gruneisen_parameter": 1.78, "slope_cm-1_per_GPa": 2.9, "kinetic_energy_and_motion": "Al 51%, Mn 39%"}, {"frequency_cm-1": 194, "symmetry": "A2g", "allowed_in": "neither Raman nor infrared", "gruneisen_parameter": 1.38, "slope_cm-1_per_GPa": 2.3, "kinetic_energy_and_motion": "Mn 57%, Al 43%"}, {"frequency_cm-1": 196, "symmetry": "E1u", "allowed_in": "infrared", "gruneisen_parameter": 1.54, "slope_cm-1_per_GPa": 2.6, "kinetic_energy_and_motion": "Al 83%"}, {"frequency_cm-1": 197, "symmetry": "B1u", "allowed_in": "neither Raman nor infrared", "gruneisen_parameter": 0.91, "slope_cm-1_per_GPa": 1.5, "kinetic_energy_and_motion": "Mn 83%, Al 17%"}, {"frequency_cm-1": 198, "symmetry": "B1g", "allowed_in": "neither Raman nor infrared", "gruneisen_parameter": 1.63, "slope_cm-1_per_GPa": 2.8, "kinetic_energy_and_motion": "Al 100%"}, {"frequency_cm-1": 202, "symmetry": "E1g", "allowed_in": "Raman", "gruneisen_parameter": 1.31, "slope_cm-1_per_GPa": 2.3, "kinetic_energy_and_motion": "Al 58%, Mn 42%"}, {"frequency_cm-1": 206, "symmetry": "B2g", "allowed_in": "neither Raman nor infrared", "gruneisen_parameter": 1.66, "slope_cm-1_per_GPa": 2.9, "kinetic_energy_and_motion": "Al 100%"}, {"frequency_cm-1": 206, "symmetry": "A2g", "allowed_in": "neither Raman nor infrared", "gruneisen_parameter": 1.46, "slope_cm-1_per_GPa": 2.6, "kinetic_energy_and_motion": "Al 67%, Mn 33%"}, {"frequency_cm-1": 209, "symmetry": "E2g", "allowed_in": "Raman", "gruneisen_parameter": 1.58, "slope_cm-1_per_GPa": 2.8, "kinetic_energy_and_motion": "Al 76%, Mn 24%"}, {"frequency_cm-1": 220, "symmetry": "E2g", "allowed_in": "Raman", "gruneisen_parameter": 1.47, "slope_cm-1_per_GPa": 2.8, "kinetic_energy_and_motion": "Al 78%, Mn 22%"}, {"frequency_cm-1": 229, "symmetry": "E2u", "allowed_in": "neither Raman nor infrared", "gruneisen_parameter": 1.97, "slope_cm-1_per_GPa": 3.9, "kinetic_energy_and_motion": "Al 87%"}, {"frequency_cm-1": 229, "symmetry": "E1g", "allowed_in": "Raman", "gruneisen_parameter": 1.61, "slope_cm-1_per_GPa": 3.2, "kinetic_energy_and_motion": "Al 97%"}, {"frequency_cm-1": 233, "symmetry": "E1u", "allowed_in": "infrared", "gruneisen_parameter": 1.58, "slope_cm-1_per_GPa": 3.2, "kinetic_energy_and_motion": "Mn 59%, Al 35%"}, {"frequency_cm-1": 242, "symmetry": "A1g", "allowed_in": "Raman", "gruneisen_parameter": 1.78, "slope_cm-1_per_GPa": 3.7, "kinetic_energy_and_motion": "Al 98%"}, {"frequency_cm-1": 245, "symmetry": "E1u", "allowed_in": "infrared", "gruneisen_parameter": 1.36, "slope_cm-1_per_GPa": 2.9, "kinetic_energy_and_motion": "Mn 64%, Al 36%"}, {"frequency_cm-1": 250, "symmetry": "E2u", "allowed_in": "neither Raman nor infrared", "gruneisen_parameter": 1.1, "slope_cm-1_per_GPa": 2.4, "kinetic_energy_and_motion": "Mn 75%"}, {"frequency_cm-1": 253, "symmetry": "B2u", "allowed_in": "neither Raman nor infrared", "gruneisen_parameter": 1.64, "slope_cm-1_per_GPa": 3.5, "kinetic_energy_and_motion": "Al 51%, Mn 40%"}, {"frequency_cm-1": 253, "symmetry": "A2u", "allowed_in": "infrared", "gruneisen_parameter": 2.12, "slope_cm-1_per_GPa": 4.6, "kinetic_energy_and_motion": "Al 97%"}, {"frequency_cm-1": 254, "symmetry": "B1g", "allowed_in": "neither Raman nor infrared", "gruneisen_parameter": 1.49, "slope_cm-1_per_GPa": 3.2, "kinetic_energy_and_motion": "Al 98%"}, {"frequency_cm-1": 255, "symmetry": "E2g", "allowed_in": "Raman", "gruneisen_parameter": 1.52, "slope_cm-1_per_GPa": 3.3, "kinetic_energy_and_motion": "Mn 54%, Al 46%"}, {"frequency_cm-1": 257, "symmetry": "E1g", "allowed_in": "Raman", "gruneisen_parameter": 1.55, "slope_cm-1_per_GPa": 3.4, "kinetic_energy_and_motion": "Mn 53%, Al 47%"}, {"frequency_cm-1": 259, "symmetry": "B2u", "allowed_in": "neither Raman nor infrared", "gruneisen_parameter": 2.07, "slope_cm-1_per_GPa": 4.6, "kinetic_energy_and_motion": "Al 97%"}, {"frequency_cm-1": 259, "symmetry": "B1g", "allowed_in": "neither Raman nor infrared", "gruneisen_parameter": 1.64, "slope_cm-1_per_GPa": 3.6, "kinetic_energy_and_motion": "Mn 65%, Al 35%"}, {"frequency_cm-1": 273, "symmetry": "E2u", "allowed_in": "neither Raman nor infrared", "gruneisen_parameter": 1.69, "slope_cm-1_per_GPa": 3.9, "kinetic_energy_and_motion": "Al 92%"}, {"frequency_cm-1": 273, "symmetry": "E1u", "allowed_in": "infrared", "gruneisen_parameter": 1.75, "slope_cm-1_per_GPa": 4.1, "kinetic_energy_and_motion": "Al 89%"}, {"frequency_cm-1": 281, "symmetry": "B2u", "allowed_in": "neither Raman nor infrared", "gruneisen_parameter": 1.48, "slope_cm-1_per_GPa": 3.6, "kinetic_energy_and_motion": "Al 60%, Mn 30%"}, {"frequency_cm-1": 289, "symmetry": "B1u", "allowed_in": "neither Raman nor infrared", "gruneisen_parameter": 1.26, "slope_cm-1_per_GPa": 3.1, "kinetic_energy_and_motion": "Al 92%"}, {"frequency_cm-1": 291, "symmetry": "A1g", "allowed_in": "Raman", "gruneisen_parameter": 1.55, "slope_cm-1_per_GPa": 3.9, "kinetic_energy_and_motion": "Al 93%"}, {"frequency_cm-1": 293, "symmetry": "E2g", "allowed_in": "Raman", "gruneisen_parameter": 1.66, "slope_cm-1_per_GPa": 4.2, "kinetic_energy_and_motion": "Al 68%, Mn 32%"}, {"frequency_cm-1": 304, "symmetry": "A1u", "allowed_in": "neither Raman nor infrared", "gruneisen_parameter": 1.35, "slope_cm-1_per_GPa": 3.5, "kinetic_energy_and_motion": "Al 100%"}, {"frequency_cm-1": 305, "symmetry": "A2u", "allowed_in": "infrared", "gruneisen_parameter": 1.93, "slope_cm-1_per_GPa": 5.1, "kinetic_energy_and_motion": "Al 95%"}, {"frequency_cm-1": 305, "symmetry": "E1u", "allowed_in": "infrared", "gruneisen_parameter": 1.85, "slope_cm-1_per_GPa": 4.8, "kinetic_energy_and_motion": "Al 79%"}, {"frequency_cm-1": 308, "symmetry": "A1g", "allowed_in": "Raman", "gruneisen_parameter": 1.32, "slope_cm-1_per_GPa": 3.5, "kinetic_energy_and_motion": "Mn 89%"}, {"frequency_cm-1": 309, "symmetry": "E2g", "allowed_in": "Raman", "gruneisen_parameter": 1.4, "slope_cm-1_per_GPa": 3.7, "kinetic_energy_and_motion": "Al 99%"}, {"frequency_cm-1": 314, "symmetry": "B1g", "allowed_in": "neither Raman nor infrared", "gruneisen_parameter": 1.86, "slope_cm-1_per_GPa": 5.0, "kinetic_energy_and_motion": "Al 67%, Mn 33%"}, {"frequency_cm-1": 314, "symmetry": "B2u", "allowed_in": "neither Raman nor infrared", "gruneisen_parameter": 1.85, "slope_cm-1_per_GPa": 5.0, "kinetic_energy_and_motion": "Al 91%"}, {"frequency_cm-1": 322, "symmetry": "E1g", "allowed_in": "Raman", "gruneisen_parameter": 1.45, "slope_cm-1_per_GPa": 4.0, "kinetic_energy_and_motion": "Al 99%"}, {"frequency_cm-1": 336, "symmetry": "E2u", "allowed_in": "neither Raman nor infrared", "gruneisen_parameter": 1.67, "slope_cm-1_per_GPa": 4.8, "kinetic_energy_and_motion": "Si 48%, Al 31%, Mn 22%; stretches Mn–Si"}, {"frequency_cm-1": 344, "symmetry": "A1g", "allowed_in": "Raman", "gruneisen_parameter": 1.77, "slope_cm-1_per_GPa": 5.2, "kinetic_energy_and_motion": "Al 98%"}, {"frequency_cm-1": 348, "symmetry": "E1u", "allowed_in": "infrared", "gruneisen_parameter": 1.4, "slope_cm-1_per_GPa": 4.2, "kinetic_energy_and_motion": "Si 63%, Al 37%; stretches Mn–Si"}, {"frequency_cm-1": 388, "symmetry": "A2g", "allowed_in": "neither Raman nor infrared", "gruneisen_parameter": 1.43, "slope_cm-1_per_GPa": 4.8, "kinetic_energy_and_motion": "Al 90%"}, {"frequency_cm-1": 396, "symmetry": "B1u", "allowed_in": "neither Raman nor infrared", "gruneisen_parameter": 1.51, "slope_cm-1_per_GPa": 5.2, "kinetic_energy_and_motion": "Al 91%"}, {"frequency_cm-1": 402, "symmetry": "A2u", "allowed_in": "infrared", "gruneisen_parameter": 1.81, "slope_cm-1_per_GPa": 6.2, "kinetic_energy_and_motion": "Si 81%, Mn 17%; stretches Mn–Si"}, {"frequency_cm-1": 411, "symmetry": "E1u", "allowed_in": "infrared", "gruneisen_parameter": 1.55, "slope_cm-1_per_GPa": 5.5, "kinetic_energy_and_motion": "Al 85%"}, {"frequency_cm-1": 414, "symmetry": "B2u", "allowed_in": "neither Raman nor infrared", "gruneisen_parameter": 1.73, "slope_cm-1_per_GPa": 6.1, "kinetic_energy_and_motion": "Si 78%, Mn 20%; stretches Mn–Si"}, {"frequency_cm-1": 416, "symmetry": "E2g", "allowed_in": "Raman", "gruneisen_parameter": 1.56, "slope_cm-1_per_GPa": 5.6, "kinetic_energy_and_motion": "Al 88%"}], "bulk_modulus_GPa": 116, "percent_change_of_axes_for_1_percent_of_volume": {"a": 0.31, "c": 0.39}}, "structure": {"cell": {"a": 7.47, "c": 7.677}, "sites": [["Mn", "6h", 0.1166, 0.2332, 0.25], ["Al", "6h", 0.4574, 0.9148, 0.25], ["Al", "12k", 0.2026, 0.4052, 0.562], ["Si", "2a", 0, 0, 0]], "relaxed_in": "r²SCAN", "starting_structure": "a calculated one from the Materials Project"}, "ground_state": {"method": "r²SCAN", "program": "dft", "energy_above_hull_meV_per_atom": 0, "magnetic_order": "ferromagnetic"}, "notes_on_the_results": {"notes": ["If it's really a metal, free electrons largely hide the infrared lines.", "A separate calculation of its harmonic spectrum, by frozen waves, found no imaginary mode at its own wavevectors."]}, "run_times": {"this_property": ["r²SCAN relaxation in a fixed cell, 5 runs (26 atoms, 7×7×7 k-mesh, spin-polarised): from 17 s (1 step) to 39 s (3 steps) on 16 vCPUs, summing to 2.6 min.", "r²SCAN finite-difference Γ-point phonons with their ground state, 3 runs (26 atoms, 7×7×7 k-mesh, spin-polarised): 17 min each on 16 vCPUs (AMD EPYC), summing to 51 min.", "Together these used 14 vCPU-hours."]}}